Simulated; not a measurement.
{"formula": "KNp6O18", "space_group": "P1", "property": "orbital make-up of the electronic states", "method": {"name": "r²SCAN+U (U = 1 eV on Np), with Löwdin's projections of the states", "program": "dft", "known_error": "We haven't tested it with a U on an f shell, and without a U another choice of orbitals often changes a share by 10 to 60% of itself, and typically moves a centre by 0.1 eV, or by 0.3 for an early metal's d and 0.7 for a metal's p."}, "notes": ["The DFT code projects the states on free atoms' orbitals, made orthogonal by Löwdin's method, and our own script averages over energy, so counts and shares are approximate.", "A shell's centre is the mean energy of the middle 80% of its filled states, over all its element's atoms, and its marks are the means around their 10% and 90% points. Its count includes its share of the bonds, so a formally empty shell has one too.", "What a shell has below the lowest energy that is counted, as in the 2s bands of N, O and F, is left out, so its count can be short.", "Energies are from the valence-band top, and states are counted down to −12 eV, or −17 for K 3p. A shell may have gaps between its marks, so its centre is a mean and needn't be a level. Weight in a distant band can pull a mark far out, and the centre too.", "The U lowers the filled states of the shell that it acts on and raises the empty ones, so these figures depend on its size.", "In reality the 5f states of Np are much changed by spin–orbit coupling and by correlation, which are left out, so their figures are only a rough guide.", "The shares of the highest filled and the lowest empty state are means over any states that are degenerate with them. Those within 0.3 eV can differ, since a flatter band nearby can outweigh that state.", "The rest of the states lies in shells that aren't named, such as most elements' outer s, or in no orbital, as between the atoms. Most metals' empty p shells aren't projected on, so their neighbours' counts and shares take in part of that weight.", "The d shell of Np is wide enough to take in part of the neighbours' states, so its weight in the filled states can be too high.", "The remaining notes are on the crystal's structure and ground state.", "The ground state's moments on neptunium are the spins alone, without the orbital moments that spin–orbit coupling brings. The real moments on neptunium, and their order, may be quite different, or they may vanish.", "With spin–orbit coupling a gap in r²SCAN+U is usually too narrow, so it needn't be nearer the real one than the gap without.", "r²SCAN+U can choose the wrong magnetic order, or give one to a crystal that really has none."], "caution": "The crystal's structure or ground state is in some doubt; see the notes after the results.", "values": {"filled_shells": {"K 3p": {"electrons_per_atom": 6.0, "centre_eV": -12.59, "lower_mark_eV": -12.6, "upper_mark_eV": -12.5}, "Np 6d": {"electrons_per_atom": 1.5, "centre_eV": -3.75, "lower_mark_eV": -4.7, "upper_mark_eV": -2.3}, "Np 5f": {"electrons_per_atom": 3.6, "centre_eV": -1.87, "lower_mark_eV": -3.5, "upper_mark_eV": -0.5}, "O 2p": {"electrons_per_atom": 4.4, "centre_eV": -2.82, "lower_mark_eV": -4.4, "upper_mark_eV": -1.2}}, "shares_within_0.3_eV_of_the_valence_band_top_percent": {"Np 5f": 88, "O 2p": 10, "Np 6d": 1, "the rest": 2}, "shares_within_0.3_eV_of_the_conduction_band_bottom_percent": {"Np 5f": 92, "O 2p": 5, "Np 6d": 1, "the rest": 2}, "shares_of_the_highest_filled_state_percent": {"Np 5f": 86, "O 2p": 12, "the rest": 2}, "shares_of_the_lowest_empty_state_percent": {"Np 5f": 94, "O 2p": 3, "the rest": 3}, "other_spins_edge_below_the_valence_band_top_eV": 0.65, "other_spins_edge_above_the_conduction_band_bottom_eV": 0.12, "top_and_bottom_have_opposite_spins": false}, "structure": {"cell": {"a": 8.011, "b": 8.01, "c": 8.15, "alpha": 92.13, "beta": 89.39, "gamma": 120.3}, "sites": [["K", "1a", 0.0232, 0.0675, -0.0163], ["Np", "1a", 0.487, 0.475, 0.2507], ["Np", "1a", 0.4879, 0.9772, 0.2548], ["Np", "1a", 0.4898, 0.9783, 0.7548], ["Np", "1a", 0.4879, 0.4766, 0.7507], ["Np", "1a", 0.9874, 0.4737, 0.2504], ["Np", "1a", 0.9886, 0.4781, 0.7509], ["O", "1a", 0.198, 0.4089, 0.2031], ["O", "1a", 0.1711, 0.7378, 0.2927], ["O", "1a", 0.2099, 0.7685, 0.7164], ["O", "1a", 0.2149, 0.3983, 0.796], ["O", "1a", 0.3978, 0.2099, 0.2098], ["O", "1a", 0.4043, 0.1585, 0.7903], ["O", "1a", 0.4302, 0.4282, 0.5154], ["O", "1a", 0.4514, 0.91, 0.0297], ["O", "1a", 0.5271, 1.047, 0.4788], ["O", "1a", 0.5454, 0.5259, 0.9869], ["O", "1a", 0.5722, 0.7969, 0.7252], ["O", "1a", 0.571, 0.7378, 0.2868], ["O", "1a", 0.7564, 0.5471, 0.7107], ["O", "1a", 0.7738, 0.1859, 0.797], ["O", "1a", 0.8067, 0.2065, 0.2034], ["O", "1a", 0.7724, 0.5308, 0.2877], ["O", "1a", 0.99, 0.537, 0.9752], ["O", "1a", 0.9873, 0.4185, 0.5276]], "relaxed_in": "r²SCAN+U (U = 1 eV on Np)", "starting_structure": "a guess, made by putting other elements into another crystal's structure, and relaxing or resizing it with learned potentials"}, "ground_state": {"method": "r²SCAN+U", "program": "dft", "energy_above_hull_meV_per_atom": 15, "magnetic_order": "ferrimagnetic"}, "notes_on_the_results": {"notes": ["The highest energy at which K 3p holds most of the states is −12.53 eV, and the next band begins 7.20 eV above that.", "The remaining notes are on the crystal's structure and ground state.", "The crystal's relaxation moved far from the starting structure.", "Started from a learned potential's guess instead, DFT relaxes the crystal into another form, with space group P-1 and 18.46 Å³ per atom, which is 4 meV per atom lower.", "The electrons with a U may settle in several states, and this is the lowest that a search found in this cell."]}, "run_times": {"this_property": ["r²SCAN+U single point with density of states (25 atoms, 48 k-points, 448-point k-mesh for the density of states, spin-polarised): 12 min on 16 vCPUs (Intel Xeon)."]}}